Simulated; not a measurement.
{"formula": "MgCuAs", "space_group": "P4/nmm", "property": "band gap", "method": {"name": "HSE06, without phonons or spin–orbit coupling, but for the values that name the coupling", "program": "dft", "known_error": "In our tests on 80 compounds of Cu or Ag, HSE06 missed the measured gap by 0.35 eV on average, and was usually too narrow."}, "notes": ["The change that spin–orbit coupling makes to the gap is from HSE06 made self-consistent with it.", "The remaining notes are on the crystal's structure and ground state.", "A real form can lie above another if it is made at high pressure or temperature. DFT can also misrank two forms, as r²SCAN puts rutile above anatase, and hcp Co above bcc."], "values": {"band_gap_eV": 0.23, "gap_type": "indirect", "valence_top_at": "Γ", "conduction_bottom_at": "M", "least_direct_gap_eV": 0.41, "least_direct_gap_at": "Γ", "band_gap_with_spin_orbit_eV": 0.15, "least_direct_gap_with_spin_orbit_eV": 0.33}, "structure": {"origin_choice": 2, "cell": {"a": 3.961, "c": 6.265}, "sites": [["Mg", "2c", 0.25, 0.25, 0.321], ["Cu", "2a", 0.75, 0.25, 0], ["As", "2c", 0.25, 0.25, 0.7466]], "relaxed_in": "r²SCAN", "starting_structure": "a calculated one from the Materials Project"}, "ground_state": {"method": "r²SCAN", "program": "dft", "energy_above_hull_meV_per_atom": 22, "band_gap_eV": 0.12, "magnetic_order": "none"}, "notes_on_the_results": {"notes": ["The remaining notes are on the crystal's structure and ground state.", "Another structure of this formula, in space group Pnma, lies 7 meV per atom below the crystal."]}, "run_times": {"this_property": ["HSE06 single point with band energies, 2 runs (6 atoms, 245 k-points, bands at 5 k-points): 77 to 88 s each on 16 vCPUs (AMD EPYC).", "r²SCAN+SOC single point with band energies (6 atoms, 128 k-points, with a search for the band edges): 62 s on 16 vCPUs (Intel Xeon).", "HSE06+SOC single point with band energies, 3 runs (6 atoms, 245 k-points): from 4.5 min (bands at 1 k-point) to 7.7 min (bands at 5 k-points) on 16 vCPUs (AMD EPYC), summing to 19 min.", "Together these used 6.2 vCPU-hours."]}}